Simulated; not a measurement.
{"formula": "La2Pd4AsP3", "space_group": "P-4m2", "property": "Bader charges", "method": {"name": "r²SCAN, with Bader's analysis of the density", "program": "our DFT code", "known_error": "In our tests on over 100 crystals, our DFT code's and VASP's mean charges of an element differed by 0.01 e in the median, and by about 0.3 e at most, in perchlorates, where our DFT code's match a calculation with all the electrons."}, "notes": ["Sites are numbered by element in the order of the structure's list, and are given only where an element's atoms differ by 0.05 e or more.", "A Bader charge is not an oxidation state: in a salt it's usually smaller, and in an alloy it also counts how the atoms share the space.", "Our own script averages the atoms' charges, and gives any maximum of the density on a bond between two like atoms of a non-metal or metalloid to those atoms.", "Electrons between the atoms, as in an electride, count as an atom's unless the density has a maximum there."], "structure": {"cell": {"a": 4.373, "c": 9.639}, "sites": [["La", "2g", 0, 0.5, 0.2497], ["Pd", "1a", 0, 0, 0], ["Pd", "1b", 0.5, 0.5, 0], ["Pd", "2g", 0, 0.5, 0.6205], ["As", "1c", 0.5, 0.5, 0.5], ["P", "1d", 0, 0, 0.5], ["P", "2g", 0, 0.5, 0.87]], "relaxed_in": "r²SCAN", "starting_structure": "a calculated one from the Alexandria database"}, "values": {"mean_charges_e": {"La": 1.65, "Pd": -0.35, "As": -0.25, "P": -0.55}, "charges_of_unlike_sites_e": {"Pd1": -0.3, "Pd2": -0.3, "Pd3": -0.41, "P1": -0.46, "P2": -0.59}, "mean_basin_volumes_Å3": {"La": 20.8, "Pd": 17.7, "As": 17.8, "P": 18.0}}, "ground_state": {"method": "r²SCAN", "program": "our DFT code", "energy_above_hull_meV_per_atom": 45, "magnetic_order": "none"}, "run_times": {"this_property": ["Our DFT code, r²SCAN single point with Bader charges (10 atoms, 486 k-points): 37 s on 4 vCPUs (AMD EPYC)."]}}